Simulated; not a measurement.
{"what": "Modifying a surface, as before an etch: NH₂ replaced by Cl, on a rearranged form of α-cristobalite SiO₂(101) with NH₂", "coverage": "4 exchanges in the cell, which is 2.5 per nm², or 1 for each (1×1) cell of the unreconstructed face", "series": "The coverage changes, through 1, 2, 4, 6 and 8 in the cell.", "method": "Plane-wave PAW DFT in our DFT code, with a smooth cutoff centred on 570 eV, a Γ-centred 2×2 mesh, a dipole correction, and Gaussian smearing of 0.02 eV, extrapolated to zero. Slabs and gases were relaxed in r²SCAN+rVV10. RPBE, rev-vdW-DF2 and HSE06 are single points on the r²SCAN+rVV10 structures and lattice, and of those only rev-vdW-DF2 has dispersion. The cell keeps the untreated lattice, so a modified layer can be strained. Energies have no zero-point, thermal or spin–orbit terms, and none is a barrier. Each slab's energy had a search for lower electronic states, spin-polarised ones included (a lighter one in HSE06). Each gas is the lowest of a few shapes, in each functional's own lowest spin, which needn't be the measured ground state.", "starting_surface": "H₂₄N₈O₅₆Si₃₂, over 163.2 Å². The slab was cut from the bulk crystal, with two sheets of tetrahedra. Its lowest layers are held at the bulk's places, and their cut bonds are capped with H. Its top was annealed with the learned potential PET-MAD-S 1.6, and r²SCAN+rVV10 then chose among several forms. Its top sheet keeps the crystal's tilts. In r²SCAN+rVV10 another pattern of tilts is lower, by 9 meV for each NH₂. All that, and any count in its name, describes the surface as it was first made. A further search with nothing added, on learned potentials and then in DFT, found a rearranged form, which is the start here. Its energy against the first, in eV a cell, is -0.12 in r²SCAN+rVV10, +0.04 in RPBE and -0.10 in rev-vdW-DF2. Back bonds broken: none. New ones: none. A real surface needn't have this form.", "search": "Basin hopping with short anneals, on the learned potentials PET-MAD-XS and PET-MAD-S (1.6), which have no spin, tried 6,550 structures, with the added atoms on the surface, in its bonds and beneath it. The lowest from a search that began on the surface as it was first made was a start and a candidate too. The lowest structures with other added elements were also tried here, first on a learned potential. The surface's own atoms could move, but none was added or lost beyond the exchange, which fixes only the net composition. A structure didn't count if a molecule had come off (but for a hydride that hydrogen bonds hold), if two like added atoms had bonded, if one lay among the held atoms, or if it stood over 6 Å above the starting top. DFT calculated 10 of them and relaxed 10, with PET-MAD-S choosing the optimiser's steps. The lowest in this cell needn't be the real surface's form, nor one that it can reach.", "known_errors": "This surface's values haven't been checked against measurements. On elemental metals, r²SCAN+rVV10 overbound 14 measured adatoms by a mean 12% of their bonds (0.41 eV), and RPBE erred by 5%. Against nine measured enthalpies of reactions among main-group gases, the bare electronic energies were off by a mean 2% (0.16 eV) in r²SCAN+rVV10, 8% in RPBE, 5% in rev-vdW-DF2 and 2% in HSE06. Against four of tungsten's fluorides, which also lack spin–orbit coupling, r²SCAN+rVV10 overbound by a mean 7% (0.9 eV). Removal energies haven't been checked against measurements, and aren't etch rates. They can jump by several eV between coverages, with how well the hole heals. Of about 1,600 whose remaining atoms another calculation also reached, a fifth were over 10% lower with the rest in its lowest known form. RPBE's removal energies can be far below the others'. In one test each on Si, TiN and HfO₂, relaxing the slabs in RPBE at its own volume raised them by 1, 5 and 19% (up to 0.65 eV), which closed under a fifth of that difference. A second search, twice as hard and from another seed, ended over 0.05 eV a cell above or below the first in 3 of 78 plain overlayers, and in 33 of 76 rebuilt layers. Those 33 differed by a median 3% of the mean reaction energy (0.04 eV), and four by over 10%. On the same structures and one k-point, VASP differed from our DFT code by a mean 0.7% in both 173 reaction energies (0.01 eV) and 100 removal energies (0.03 eV).", "lowest_structure_in_r²SCAN+rVV10": "The added atoms lie on the surface, and break none of its back bonds.", "reaction_energies_eV (negative is downhill)": [{"reaction": "NH₂(surface) + HCl(g) → Cl(surface) + NH₃(g)", "mean_from_the_starting_surface": {"r²SCAN+rVV10": -0.31, "RPBE": -0.36, "rev-vdW-DF2": -0.27, "HSE06": -0.3}, "methods_on_its_sign": "they agree", "mean_from_2_to_4_in_the_cell": {"r²SCAN+rVV10": -0.3, "RPBE": -0.32, "rev-vdW-DF2": -0.27, "HSE06": -0.28}}, {"reaction": "NH₂(surface) + 1/2 Cl₂(g) → Cl(surface) + 1/2 N₂(g) + H₂(g)", "mean_from_the_starting_surface": {"r²SCAN+rVV10": -0.27, "RPBE": -0.46, "rev-vdW-DF2": -0.29, "HSE06": -0.16}, "methods_on_its_sign": "they agree"}], "the_modified_layer": {"about": "All in r²SCAN+rVV10, as means over each group. For the surface's own atoms, two numbers are the values before and after the modification. Bonds are judged by distance. A back bond joins two of the starting surface's atoms, other than H and terminal groups, and counts as broken once it's 25% longer or another atom has gone into it. ICOHP (more negative for a stronger covalent bond, and not a bond energy) and the bond order ICOBI come from our DFT code's own, still provisional projection, and compare only between bonds of the same elements. Bader's charges are left out where their basins are in doubt. Löwdin's depend on the projection, and show only trends.", "added_atoms": [{"atoms": "4 Cl, bonded to 1 Si", "height_over_those_Å": 1.93, "Bader_charge_e": -0.79, "Löwdin_charge_e": -0.25, "Cl–Si": {"length_Å": 2.038, "ICOHP_eV": -7.97, "ICOBI": 0.88}}], "lowest_and_highest_added_atom_over_the_starting_top_Å": [-0.88, -0.45], "mean_distance_to_the_nearest_like_added_atom_Å": {"Cl": 3.97}, "the_surface's_atoms": [{"atoms": "4 Si, bonded to 1 Cl of the added atoms", "rise_Å": -0.04, "Bader_charge_e": [3.33, 3.3], "change_of_Löwdin_charge_e": -0.09, "back_bonds_an_atom": {"before": 3.0, "kept": 3.0}, "kept_back_bonds": {"to": "O", "length_Å": [1.622, 1.608], "ICOHP_eV": [-8.9, -8.94], "ICOBI": [0.747, 0.767]}}], "broken_back_bonds_in_the_cell": 0}, "levels_eV": {"about": "The edges are the highest filled and lowest empty levels on the mesh, from the vacuum over the top face. The whole slab's are often states of its untreated back, so the upper half's take only levels with a third or more of their weight above about the starting slab's middle, and can jump by 1 eV or more as a level crosses that share. They are a thin slab's, which may be surface states, and aren't the bulk's ionisation energy or electron affinity.", "edges": {"r²SCAN+rVV10": {"before": {"whole_slab": [-5.96, -0.47], "upper_half": [-5.96, -0.47]}, "after": {"whole_slab": [-6.56, -1.14], "upper_half": [-6.56, -1.14]}}, "HSE06": {"before": {"whole_slab": [-6.72, -0.58], "upper_half": [-6.72, -0.58]}, "after": {"whole_slab": [-7.34, -1.02], "upper_half": [-7.34, -1.02]}}}, "rise_of_the_vacuum_level_over_the_held_atoms'_potential": {"r²SCAN+rVV10": 1.24, "RPBE": 1.22, "rev-vdW-DF2": 1.21, "HSE06": 1.25}}, "other_structures": {"others_that_r²SCAN+rVV10_relaxed_to_within_0.01_to_0.2_eV_a_cell": 5, "some_with_other_sites_or_bonds (which needn't be the next lowest)": [{"r²SCAN+rVV10_energy_above_this_one_eV_a_cell": 1.68, "added_atoms": "4 Cl bonded to 1 Si. Broken bonds of the surface's own: 1."}]}, "structure": {"about": "Relaxed in r²SCAN+rVV10, in Cartesian Å, and without its 56 deepest atoms.", "cell": [[12.857, 0.0, 0.0], [-2.052, 12.692, 0.0], [0.0, 0.0, 29.0]], "added": ["Cl 8.67 8.42 10.69", "Cl 8.79 4.78 10.26", "Cl 1.36 11.16 10.26", "Cl 4.98 7.99 10.26"], "others": ["H 0.34 5.21 11.01", "H 5.76 11.37 10.94", "H 3.92 1.75 10.93", "H 11.55 5.30 10.82", "H 12.38 1.15 10.71", "H 4.12 11.25 10.68", "H 2.28 1.80 10.59", "N 4.96 11.75 10.44", "N 3.19 2.22 10.41", "N -0.42 5.19 10.35", "H -0.40 2.68 10.08", "N -0.19 1.70 9.92", "O 4.80 3.71 8.86", "Si 5.18 12.29 8.85", "O 1.08 6.88 8.85", "Si 3.48 2.77 8.85", "O 10.20 10.10 8.85", "O 8.55 0.53 8.85", "Si -0.22 5.91 8.83", "Si 8.92 9.14 8.81", "O 11.31 6.75 8.42", "O 5.92 0.44 8.40", "O 7.60 9.98 8.39", "O 2.18 3.62 8.38", "Si 12.51 1.07 8.36", "Si 5.02 7.35 8.32", "Si 8.75 4.16 8.32", "Si 1.30 10.53 8.31", "O -1.52 12.41 8.24", "O 5.92 6.03 8.22", "O 2.20 9.20 8.19", "O 9.67 2.85 8.19", "O -0.21 10.17 7.90", "O 11.01 0.63 7.89", "O 7.24 3.80 7.89", "O 3.52 6.98 7.85", "Si 5.77 4.46 7.82", "Si -1.67 10.86 7.82", "Si 9.54 1.28 7.81", "Si 2.05 7.63 7.81", "O 9.10 7.93 7.75", "O 5.36 11.12 7.72", "O 3.69 1.61 7.70", "O -0.03 4.80 7.65", "O 5.63 8.50 7.39", "O 9.33 5.33 7.37", "O 1.89 11.69 7.37", "Si 10.12 6.74 7.34", "Si 6.37 9.94 7.34", "Si 4.71 0.43 7.33", "O 0.20 2.19 7.31", "Si 0.98 3.60 7.30"]}, "run_times": ["r²SCAN+rVV10 relaxation of the starting surface in our DFT code, with other functionals' single points, 2 runs (120 atoms): 847 to 1,599 s each on 16 vCPUs (AMD EPYC 9755, Intel Xeon).", "r²SCAN+rVV10 relaxations of a gas in our DFT code, with other functionals' single points, 5 runs (2 to 4 atoms): 29 to 291 s each on 8 vCPUs (AMD EPYC).", "r²SCAN+rVV10 relaxations with the treatment undone, in our DFT code (120 atoms): 531 s on 16 vCPUs (AMD EPYC).", "HSE06 single points in our DFT code, from r²SCAN+rVV10's states, 2 runs (112 to 120 atoms): 45 to 46 s each on one H100.", "basin hopping on the learned potentials PET-MAD-XS and PET-MAD-S (1.6), 3 runs (112 atoms): 1,321 to 1,545 s each on 16 vCPUs (AMD EPYC, Intel Xeon).", "r²SCAN+rVV10 relaxations of a coverage's candidates in our DFT code, with other functionals' single points (112 atoms): 4,750 s on 16 vCPUs (Intel Xeon).", "relaxations with a learned potential, and not DFT, 2 runs (112 atoms): 1 s each on one shared H100.", "a look for atoms to remove, on the learned potential PET-MAD-S (1.6): 1 s on 16 vCPUs (AMD EPYC)."]}